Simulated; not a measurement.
{"formula": "Y6Bi2TeSe3", "space_group": "C2/m", "property": "orbital make-up of the electronic states", "method": {"name": "r²SCAN+rVV10, with Löwdin's projections of the states", "program": "our DFT code", "known_error": "In our tests on 61 crystals, our DFT code and VASP agreed within 0.05 eV on a centre and 1 point on a share nine times in ten, but another choice of orbitals often changes a share by 10 to 60% of itself, and typically moves a centre by 0.1 eV, or by 0.3 for an early metal's d and 0.7 for a metal's p."}, "notes": ["Our DFT code projects the states on free atoms' orbitals, made orthogonal by Löwdin's method, and our own script averages over energy, so counts and shares are approximate.", "A shell's centre is the mean energy of the middle 80% of its filled states, over all its element's atoms, and its marks are the means around their 10% and 90% points. Its count includes its share of the bonds, so a formally empty shell has one too.", "Energies are from the Fermi level, and states are counted down to −17 eV. A shell may have gaps between its marks, so its centre is a mean and needn't be a level. Weight in a distant band can pull a mark far out, and the centre too.", "Densities of states are of both spins, and are converged to about 5%, except beside narrow peaks and in dips. Those at the Fermi level are averaged over about 0.1 eV, so beside a steep edge they take in its tail.", "The rest of the states lies in shells that aren't named, such as most elements' outer s, or in no orbital, as between the atoms. Most metals' empty p shells aren't projected on, so their neighbours' counts and shares take in part of that weight.", "The d shell of Y is wide enough to take in part of the neighbours' states, so its weight in the filled states and at the Fermi level can be too high.", "These states are calculated without spin–orbit coupling, which would split Bi 6p, Se 4p and Te 5p."], "values": {"filled_shells": {"Y 4d": {"electrons_per_atom": 2.1, "centre_eV": null, "lower_mark_eV": null, "upper_mark_eV": -0.4}, "Bi 6s": {"electrons_per_atom": 1.6, "centre_eV": -11.42, "lower_mark_eV": -11.7, "upper_mark_eV": -10.9}, "Bi 6p": {"electrons_per_atom": 3.9, "centre_eV": -2.79, "lower_mark_eV": -4.4, "upper_mark_eV": -1.7}, "Te 5s": {"electrons_per_atom": 1.6, "centre_eV": -12.69, "lower_mark_eV": -12.8, "upper_mark_eV": -12.2}, "Te 5p": {"electrons_per_atom": 4.6, "centre_eV": -4.3, "lower_mark_eV": -5.6, "upper_mark_eV": -3.0}, "Se 4p": {"electrons_per_atom": 4.6, "centre_eV": -5.24, "lower_mark_eV": -6.1, "upper_mark_eV": -4.1}}, "states_at_the_fermi_level_per_eV_per_atom": 0.36, "mean_states_per_eV_per_atom_in_ranges_from_the_fermi_level": {"−1.5 to 0 eV": 0.24, "−0.3 to 0 eV": 0.37, "0 to 0.3 eV": 0.41, "0 to 1.5 eV": 0.61}, "shares_at_the_fermi_level_percent": {"Y 4d": 81, "Bi 6p": 5, "Se 4p": 3, "Te 5p": 1, "the rest": 8}, "states_at_the_fermi_level_per_eV_per_atom_of_its_element": {"Y 4d": 0.58, "Bi 6s": 0.004, "Bi 6p": 0.12, "Te 5s": 0.006, "Te 5p": 0.063, "Se 4p": 0.048}}, "structure": {"cell": {"a": 18.503, "b": 4.229, "c": 8.489, "beta": 103.78}, "sites": [["Y", "4i", 0.1619, 0, 0.5956], ["Y", "4i", 0.173, 0, 0.0723], ["Y", "4i", 0.495, 0, 0.268], ["Bi", "4i", 0.334, 0, 0.6677], ["Te", "2a", 0, 0, 0], ["Se", "2c", 0, 0, 0.5], ["Se", "4i", 0.334, 0, 0.1658]], "relaxed_in": "r²SCAN+rVV10", "starting_structure": "a calculated one from the Alexandria database"}, "ground_state": {"method": "r²SCAN+rVV10", "program": "our DFT code", "energy_above_hull_meV_per_atom": 32, "magnetic_order": "none"}, "notes_on_the_results": {"notes": ["Part of Y 4d lies far down, among the s bands, which pull its lower mark down to −9.6 eV, and can pull its centre too, which comes out at −3.35 eV, so neither is given as a value.", "Within 1.5 eV of the Fermi level the density of states, per eV and atom and averaged over about 0.1 eV, is highest (0.97) at the upper end of that range. Within 1.5 eV of the Fermi level it is lowest (0.11) at −1.25 eV."]}, "run_times": {"this_property": ["Our DFT code, r²SCAN+rVV10 single point with density of states (12 atoms, 405 k-points, 2,048-point k-mesh for the density of states): 1.9 min on 16 vCPUs (AMD EPYC)."]}}